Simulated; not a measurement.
{"formula": "ZnPu2F8", "space_group": "C2/m", "property": "magnetic ground state among collinear orders", "method": {"name": "r²SCAN+U (U = 1 eV on Pu)", "program": "dft", "known_error": "Our tests don't give its error for the magnetic order of a compound of Np or Pu, and it can choose the wrong order, or give one to a crystal that really has none."}, "notes": ["The moments are spins alone, and a site's is that within a sphere whose radius is about 0.4 of its atom's shortest bond.", "The values with spin–orbit coupling rest on a further run, with no atom moved and the spins started along c. All the others leave it out. A small change in an actinide's spin doesn't show that the coupling matters little.", "The moments on plutonium are the spins alone, without the orbital moment, which opposes the spin and is usually as large or larger. The real moments on plutonium, and their order, may be quite different, or they may vanish. With five 5f electrons plutonium's real moment is about 1 μB at most, and with six it is zero, so a larger spin here doesn't mean a larger real moment.", "With spin–orbit coupling a gap in r²SCAN+U is usually too narrow, so it needn't be nearer the real one than the gap without."], "caution": "Some of these results are doubtful; see the notes after them.", "values": {"magnetic_order": "antiferromagnetic", "kind_of_order_is_decided_in_this_method": true, "net_moment_μB_per_formula_unit": 0.0, "site_moments_μB": {"Pu": [4.33, -4.33]}, "with_spin_orbit": {"sizes_of_spin_moments_μB": {"Pu": 4.19}}, "without_it_on_the_same_k_points": {"sizes_of_spin_moments_μB": {"Pu": 4.33}}, "list_of_orders": [{"order": "the ground state's order (spins opposed in all of the Pu–Pu pairs at 3.96 Å, all at 4.03 Å, all at 4.11 Å and none at 4.70 Å)", "energy_meV_per_magnetic_atom": -2.0}, {"order": "spins opposed in all of the Pu–Pu pairs at 3.96 Å, half at 4.03 Å, all at 4.11 Å and none at 4.70 Å", "energy_meV_per_magnetic_atom": -1.5}, {"order": "spins opposed in all of the Pu–Pu pairs at 3.96 Å, all at 4.03 Å, none at 4.11 Å and all at 4.70 Å", "energy_meV_per_magnetic_atom": -1.2}, {"order": "spins opposed in none of the Pu–Pu pairs at 3.96 Å, all at 4.03 Å, all at 4.11 Å and all at 4.70 Å", "energy_meV_per_magnetic_atom": -1.2}, {"order": "parallel spins", "energy_meV_per_magnetic_atom": 0}]}, "structure": {"cell": {"a": 9.878, "b": 7.342, "c": 4.697, "beta": 108.66}, "sites": [["Zn", "2a", 0, 0, 0], ["Pu", "4i", 0.3247, 0, 0.6453], ["F", "4i", 0.1205, 0, 0.753], ["F", "4i", 0.4176, 0, 0.1984], ["F", "8j", 0.1473, 0.1874, 0.2632]], "relaxed_in": "r²SCAN+U (U = 1 eV on Pu)", "starting_structure": "a calculated one from the Alexandria database"}, "ground_state": {"method": "r²SCAN+U", "program": "dft", "energy_above_hull_meV_per_atom": 90}, "notes_on_the_results": {"notes": ["By their coarse meshes of k-points, the list's energies can be several meV off.", "Spins are opposed in all of the Pu–Pu pairs at 3.96 Å and in all at 4.03 Å. The spins form alternating (110) layers, 2.0 to 3.8 Å apart.", "This is the lowest state found from 12 collinear starts. The list's distances and energies, per Pu, are from rougher runs with fewer k-points, on the structure relaxed from parallel spins. With the full k-points, and relaxed only where that promised a gain, this state lies 2.0 meV per Pu below parallel spins. Relaxing this order promised next to no gain, so its structure is the one to which the parallel start relaxed. The list leaves out further states, from −1.0 up.", "The electrons with a U may settle in several states, and this is the lowest that a search found in this cell."]}}